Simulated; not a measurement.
{"formula": "Cs2LiYBi2", "space_group": "Ibam", "property": "relaxed structure and formation energy", "method": {"name": "r²SCAN+rVV10", "program": "our DFT code"}, "notes": ["A learned potential took the relaxation's first steps, and DFT finished it. No distortion of lower symmetry was looked for, except any that an order of spins or orbitals brings, so the crystal may be unstable against one.", "The values with spin–orbit coupling rest on a further run, with no atom moved. All the others leave it out. In our tests on six compounds, our DFT code and VASP differed by 0.01 eV per atom on average in the coupling's effect on the formation energy.", "The hull is built from a list of measured and predicted phases of these elements, in the same method. Most of those were relaxed by a learned potential and then loosely by DFT, which in a few left the potential's cell as it was.", "In our tests the cohesive energies of 22 transition metals missed by 0.4 eV per atom on average, and a compound carries its elements' errors in proportion.", "Without spin–orbit coupling, which lowers free atoms of Tl, Pb, Bi and Po, the cohesive energy is too high.", "The formation energy is relative to bcc Cs, bcc Li, hcp Y (ferromagnetic in r²SCAN+rVV10, unlike the real metal; the moments lower that metal by about 40 meV per Y atom) and rhombohedral Bi.", "Without spin–orbit coupling, the gap in r²SCAN+rVV10 of a compound of Pb, Bi or Po can be far wider than the real one, as it is in PbTe and Bi₂Te₃.", "With spin–orbit coupling a gap in r²SCAN+rVV10 is usually too narrow, so it needn't be nearer the real one than the gap without."], "values": {"formation_energy_eV_per_atom": -0.781, "energy_above_hull_meV_per_atom": 14, "cohesive_energy_eV_per_atom": 2.88, "band_gap_eV": 1.22, "gap_is_direct": true, "least_direct_gap_eV": 1.22, "density_g_per_cm3": 5.29, "volume_Å3_per_atom": 40.77, "magnetic_order": "none", "formation_energy_with_spin_orbit_eV_per_atom": -0.764, "band_gap_with_spin_orbit_eV": 1.03, "least_direct_gap_with_spin_orbit_eV": 1.03, "dimensions_of_bonding": 3, "is_polar": false, "nearest_neighbours_Å": {"Y–Bi": 3.08, "Li–Bi": 3.1, "Cs–Bi": 3.85}, "neighbours": {"Cs": "5 Bi at 3.85 to 4.21 Å, 2 Li at 4.01 Å, 2 Y at 4.20 Å and 4 Cs (2 at 4.46 and 2 at 4.52 Å) [1 more Bi at 4.72 Å]", "Li": "4 Bi at 3.10 Å, 2 Y at 3.72 Å, 2 Li at 3.77 Å and 4 Cs at 4.01 Å", "Y": "4 Bi at 3.08 Å, 2 Li at 3.72 Å, 2 Y at 3.77 Å and 4 Cs at 4.20 Å", "Bi": "2 Y at 3.08 Å, 2 Li at 3.10 Å and 5 Cs at 3.85 to 4.21 Å [1 more Cs at 4.72 Å]"}, "lowest_mixture_of_other_formulas": [{"formula": "Cs3Bi", "space_group": "Fm-3m", "share_of_atoms": 0.333, "formation_energy_eV_per_atom": -0.538, "structure_is_from": "the Materials Project"}, {"formula": "YBi", "space_group": "Fm-3m", "share_of_atoms": 0.333, "formation_energy_eV_per_atom": -1.141, "structure_is_from": "the Materials Project"}, {"formula": "CsLi2Bi", "space_group": "Pmmn", "share_of_atoms": 0.333, "formation_energy_eV_per_atom": -0.619, "structure_is_from": "OQMD"}], "energy_above_that_mixture_meV_per_atom": -15}, "structure": {"cell": {"a": 7.44, "b": 17.431, "c": 7.544}, "sites": [["Cs", "8j", 0.2214, 0.1794, 0], ["Li", "4a", 0, 0, 0.25], ["Y", "4b", 0.5, 0, 0.25], ["Bi", "8j", 0.2474, 0.4089, 0]], "relaxed_in": "r²SCAN+rVV10", "before_relaxation": {"source": "a guess, made by putting other elements into another crystal's structure, and relaxing or resizing it with learned potentials", "space_group": "Ibam", "cell": {"a": 7.515, "b": 17.64, "c": 7.653}, "sites": [["Cs", "8j", 0.2256, 0.1785, 0], ["Li", "4a", 0, 0, 0.25], ["Y", "4b", 0.5, 0, 0.25], ["Bi", "8j", 0.2463, 0.4104, 0]]}}, "notes_on_the_results": {"notes": ["The crystal lies 14 meV per atom above another structure of this formula, one from our own calculations in space group P4_2/nmc. That structure has a formation energy of −0.795 eV per atom and 39.7 Å³ per atom, and is listed with 12 atoms in its primitive cell. On its own mesh of k-points, that structure's gap is 1.6 eV in r²SCAN+rVV10.", "The relaxed crystal is itself among the listed phases, one built by analogy with a form of Cs₂LiAlBi₂.", "No moments survive from a start with parallel spins.", "The band gap is direct, at a point near k = (0.5, 0, 0). Here k is in the reciprocal axes of the conventional cell."], "on_the_method": {"known_error": "On compounds with a large volume per atom in our tests, it missed measured formation enthalpies by 0.06 eV per atom and volumes by 1.7% on average. Its competing phases and elements may have used any of our builds. Put on one zero, their energies agreed within 0.13 meV per atom in nine of ten, but about one magnetic run in fifty ended in another state."}}, "run_times": {"relaxation_and_ground_state": ["The learned potential PET-MAD, first guess at the structure, which DFT may not use (12 atoms): 16 s on 4 vCPUs (AMD EPYC).", "Our DFT code, r²SCAN+rVV10 single point, 2 runs (12 atoms): 7 s (16 k-points) and 13 s (3×3×3 k-mesh, spin-polarised) on 4 vCPUs (Intel Xeon).", "Our DFT code, r²SCAN+rVV10 relaxation, 2 runs (12 atoms): 11 s (3×3×3 k-mesh, 6 steps) and 11 s (75 k-points, 2 steps) on 16 vCPUs (Intel Xeon).", "Our DFT code, r²SCAN+rVV10 single point with band energies, 2 runs (12 atoms, 3×3×3 k-mesh): 11 s (bands at 46 k-points) and 29 s (bands at 28 k-points) on 16 vCPUs (Intel Xeon).", "Our DFT code, r²SCAN+rVV10 single point with band energies (12 atoms, 3×3×3 k-mesh, bands at 13 k-points): 11 s on 4 vCPUs (Intel Xeon).", "Our DFT code, r²SCAN+rVV10+SOC single point with band energies, 2 runs (12 atoms, 16 k-points): 14 s (bands at 11 k-points) and 22 s (with a search for the band edges over many further k-points) on 16 vCPUs (Intel Xeon).", "Together these used 29 vCPU-minutes."]}}